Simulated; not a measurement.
{"formula": "C6H12FeN8O8", "space_group": "P-1", "property": "electronic permittivity and Born charges", "method": {"name": "HSE06 perturbation theory, with the ions held, on the structure from r²SCAN+rVV10", "program": "dft", "known_error": "In our tests of HSE06 on 19 crystals without moments, the electronic permittivity was typically 2% from the measured one, and at worst 35% too low, but no tested crystal was molecular or hydrogen-bonded."}, "notes": ["The indices and the reflectance, at normal incidence, hold well below the gap and above the vibrations, and the polarisability is by Clausius and Mossotti's relation. A single permittivity is a mean over directions, and the single index and the reflectance follow from the mean electronic permittivity. The principal indices are listed lowest first, and the birefringence is their spread.", "Tensors have x along a and y in the plane of a and b, and a Born tensor is that of the atom at its site's listed position, with a row for each direction of the field. An element's sites are numbered in the structure's order.", "The structure's stability wasn't tested in HSE06.", "The remaining notes are on the crystal's structure and ground state.", "The gap in r²SCAN+rVV10 is typically 20 to 30% too narrow, by our tests."], "caution": "The crystal's structure or ground state is in some doubt; see the notes after the results.", "values": {"electronic_permittivity": 3.06, "refractive_index": 1.75, "principal_refractive_indices": [1.458, 1.792, 1.958], "birefringence": 0.5, "reflectance_below_the_gap": 0.074, "electronic_polarisability_Å3_per_formula_unit": 31.8, "electronic_permittivity_tensor": [[2.33, -0.15, 0.45], [-0.15, 3.29, 0.32], [0.45, 0.32, 3.56]], "born_charges_e": [{"site": "Fe", "mean": -0.11, "tensor": [[1.2, 0.54, -0.4], [0.44, -0.27, -0.26], [0.04, -0.06, -1.27]]}, {"site": "C1", "mean": -0.01, "tensor": [[-0.16, 0.38, -0.07], [0.07, 0.1, 0.03], [-0.22, 0.38, 0.02]]}, {"site": "C2", "mean": 0.02, "tensor": [[0.16, -0.36, 0], [0.01, -0.15, -0.02], [0.12, -0.46, 0.06]]}, {"site": "C3", "mean": 0.84, "tensor": [[0.43, 0.03, 0.53], [0.15, 0.14, 0.42], [0.46, 0.05, 1.95]]}, {"site": "O1", "mean": -0.98, "tensor": [[-0.4, -0.05, -0.03], [-0.01, -1.95, 0.49], [-0.11, -0.27, -0.6]]}, {"site": "O2", "mean": -1.01, "tensor": [[-1.13, -0.19, 0.11], [-0.15, -0.72, 0.11], [0.07, 0.09, -1.19]]}, {"site": "O3", "mean": -1.31, "tensor": [[-0.66, -0.1, -0.65], [-0.17, -0.64, -0.35], [-0.73, -0.32, -2.62]]}, {"site": "O4", "mean": -1.15, "tensor": [[-0.99, 0.07, 0.16], [0.13, -1.27, 0.14], [-0.06, 0.19, -1.19]]}, {"site": "N1", "mean": 0.17, "tensor": [[0.03, -0.12, 0.12], [-0.11, 0.38, -0.05], [0.11, 0.07, 0.09]]}, {"site": "N2", "mean": -0.15, "tensor": [[-0.32, -0.03, -0.04], [-0.06, -0.18, 0.01], [-0.14, -0.02, 0.04]]}, {"site": "N3", "mean": -1.34, "tensor": [[-0.55, -0.18, -0.59], [-0.2, -1.27, -0.66], [-0.67, -0.72, -2.19]]}, {"site": "N4", "mean": 2.1, "tensor": [[0.57, 0.4, 0.75], [0.39, 2.72, 0.13], [0.86, 1.16, 3.01]]}, {"site": "H1", "mean": 0.19, "tensor": [[0.27, 0, 0.05], [0.03, 0.13, 0.02], [0.04, 0, 0.17]]}, {"site": "H2", "mean": 0.15, "tensor": [[0.16, 0.03, -0.02], [0.03, 0.13, -0.04], [0.03, -0.01, 0.16]]}, {"site": "H3", "mean": 0.75, "tensor": [[0.43, 0.09, -0.36], [0.07, 0.42, -0.32], [-0.26, -0.33, 1.41]]}, {"site": "H4", "mean": 0.56, "tensor": [[0.6, -0.26, 0.08], [-0.35, 0.74, -0.29], [0.24, -0.37, 0.36]]}, {"site": "H5", "mean": 0.61, "tensor": [[0.38, -0.06, -0.11], [-0.09, 1.06, 0.29], [-0.11, 0.28, 0.38]]}, {"site": "H6", "mean": 0.61, "tensor": [[0.57, 0.08, 0.27], [0.06, 0.48, 0.22], [0.34, 0.3, 0.77]]}]}, "structure": {"cell": {"a": 6.52, "b": 6.706, "c": 8.409, "alpha": 109.97, "beta": 89.68, "gamma": 107.39}, "sites": [["Fe", "1a", 0, 0, 0], ["C", "2i", 0.1384, 0.6901, 0.1041], ["C", "2i", 0.1464, 0.4863, 0.1027], ["C", "2i", 0.1182, 0.2045, 0.3826], ["O", "2i", 0.3194, 0.6101, 0.5243], ["O", "2i", 0.3126, 0.0683, 0.9848], ["O", "2i", 0.3615, 0.5623, 0.7654], ["O", "2i", 0.4199, 0.068, 0.6873], ["N", "2i", 0.0072, 0.2929, -0.0015], ["N", "2i", 0.0575, 0.1221, 0.2381], ["N", "2i", 0.1782, 0.2709, 0.5456], ["N", "2i", 0.2906, 0.4911, 0.6139], ["H", "2i", 0.2532, 0.8417, 0.189], ["H", "2i", 0.266, 0.4804, 0.188], ["H", "2i", 0.3584, 0.0798, 0.8732], ["H", "2i", 0.3258, 0.1246, 0.6366], ["H", "2i", 0.3837, 0.9087, 0.6206], ["H", "2i", 0.4157, 0.1856, 0.0767]], "relaxed_in": "r²SCAN+rVV10", "starting_structure": "a measured one from the Crystallography Open Database"}, "ground_state": {"method": "r²SCAN+rVV10", "program": "dft", "energy_above_hull_meV_per_atom": 387, "magnetic_order": "none"}, "notes_on_the_results": {"notes": ["The remaining notes are on the crystal's structure and ground state.", "Its volume ends 12% smaller and its cell's b ends 7% shorter than in the measured structure from which it began. The calculation leaves out thermal and zero-point expansion.", "An atom of Fe has a shortest bond of 1.88 Å, against 2.08 in the starting structure. So it may have ended in a lower spin state than the real crystal's, and then the structure, moments and gap aren't the real one's."]}, "run_times": {"this_property": ["HSE06 single point (35 atoms, 18 k-points): 24 s on 16 vCPUs (Intel Xeon).", "HSE06 DFPT permittivity and Born charges with their ground state (35 atoms, 18 k-points, further k-points of its own for the field's response): 3.5 min on 16 vCPUs (AMD EPYC).", "Together these used 62 vCPU-minutes."]}}